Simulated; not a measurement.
{"formula": "Rb2ZnPt2O6", "space_group": "C2/m", "property": "spin–orbit splittings at the band edges", "method": {"name": "r²SCAN with spin–orbit coupling", "program": "dft", "known_error": "In our tests on 11 semiconductors with no atom heavier than tellurium, r²SCAN's split-off energies were typically 5% under the measured ones (in Carrier and Wei, arXiv:cond-mat/0403409), while its gaps are usually too narrow, and its spin splittings have had only one test against measurement (Sakano et al., arXiv:1205.3005)."}, "notes": ["The bands, and so the gap, were made self-consistent with spin–orbit coupling, with no atom moved.", "The crystal has an inversion, which with time reversal keeps every level twofold, so no band's spins are split.", "Coordinates of k are in the reciprocal axes of the conventional cell.", "The remaining notes are on the crystal's structure and ground state.", "The gap of an oxide of Zn, Cd, In or tetravalent Sn in r²SCAN is often half the real one.", "With spin–orbit coupling a gap in r²SCAN is usually too narrow, so it needn't be nearer the real one than the gap without."], "values": {"r²SCAN_gap_without_the_coupling_eV": 2.34, "r²SCAN_gap_with_the_coupling_eV": 2.24, "valence_top_at": "zone-boundary point k = (0, 1, 0)", "conduction_bottom_at": "near k = (0.67, 0, −0.33)", "valence_spin_splitting_meV": 0, "valence_spin_splitting_coefficient_α_eV_Å": 0, "conduction_spin_splitting_meV": 0, "conduction_spin_splitting_coefficient_α_eV_Å": 0}, "structure": {"cell": {"a": 5.441, "b": 9.469, "c": 6.525, "beta": 105.44}, "sites": [["Rb", "4g", 0, 0.1651, 0], ["Zn", "2c", 0, 0, 0.5], ["Pt", "4h", 0, 0.3338, 0.5], ["O", "4i", 0.2951, 0, 0.341], ["O", "8j", 0.2216, 0.1719, 0.6569]], "relaxed_in": "r²SCAN", "starting_structure": "a guess, made by putting other elements into another crystal's structure, and relaxing or resizing it with learned potentials"}, "ground_state": {"method": "r²SCAN", "program": "dft", "energy_above_hull_meV_per_atom": 0, "magnetic_order": "none"}, "notes_on_the_results": {"notes": ["Without the coupling, neither edge is a threefold level that lies clear of the other bands, so no split-off energy is given."]}, "run_times": {"this_property": ["r²SCAN+SOC single point with band energies (11 atoms, 80 k-points, with a search for the band edges over many further k-points): 15 s on 16 vCPUs (AMD EPYC)."]}}